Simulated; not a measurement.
{"formula": "Na2CaBiH", "space_group": "P4/mmm", "property": "Bader charges", "method": {"name": "r²SCAN, with Bader's analysis of the density", "program": "our DFT code", "known_error": "In our tests on over 100 crystals, our DFT code's and VASP's mean charges of an element differed by 0.01 e in the median, and by about 0.3 e at most, in perchlorates, where our DFT code's match a calculation with all the electrons."}, "notes": ["A Bader charge is not an oxidation state: in a salt it's usually smaller, and in an alloy it also counts how the atoms share the space.", "Our own script averages the atoms' charges, and gives any maximum of the density on a bond between two like atoms of a non-metal or metalloid to those atoms.", "The values leave out spin–orbit coupling.", "The remaining notes are on the crystal's structure and ground state.", "Without spin–orbit coupling, the gap in r²SCAN of a compound of Pb, Bi or Po can be far wider than the real one, as it is in PbTe and Bi₂Te₃.", "With spin–orbit coupling a gap in r²SCAN is usually too narrow, so it needn't be nearer the real one than the gap without."], "structure": {"cell": {"a": 4.712, "c": 5.072}, "sites": [["Na", "2e", 0, 0.5, 0.5], ["Ca", "1a", 0, 0, 0], ["Bi", "1c", 0.5, 0.5, 0], ["H", "1b", 0, 0, 0.5]], "relaxed_in": "r²SCAN", "starting_structure": "a calculated one from the Alexandria database"}, "values": {"mean_charges_e": {"Na": 0.8, "Ca": 1.38, "Bi": -2.13, "H": -0.85}, "mean_basin_volumes_Å3": {"Na": 10.1, "Ca": 16.0, "Bi": 61.1, "H": 15.4}}, "ground_state": {"method": "r²SCAN", "program": "our DFT code", "energy_above_hull_meV_per_atom": 23, "magnetic_order": "none"}, "run_times": {"this_property": ["Our DFT code, r²SCAN single point with Bader charges (5 atoms, 320 k-points): 4 s on 4 vCPUs (AMD EPYC)."]}}